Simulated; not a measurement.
{"formula": "MgCdTe2", "space_group": "Pmc2_1", "property": "piezoelectric response", "method": {"name": "r²SCAN+rVV10, from the Berry phases and stresses of strained cells, the Born charges and the vibrations at Γ, at 0 K, with the response to a field in r²SCAN", "program": "dft", "known_error": "In our tests of r²SCAN on three crystals like wurtzite, d₃₃ was 2 to 20% from the measured one, and a soft crystal's coefficients, or those whose electrons' and atoms' parts largely cancel, can be much further off."}, "notes": ["The coefficients are the independent ones of one domain, in Voigt's notation, with x along a and y in the plane of a and b. e is for a held strain, and d for a free crystal.", "The values leave out spin–orbit coupling.", "The remaining notes are on the crystal's structure and ground state.", "The gap in r²SCAN+rVV10 is typically 20 to 30% too narrow, by our tests.", "With spin–orbit coupling a gap in r²SCAN+rVV10 is usually too narrow, so it needn't be nearer the real one than the gap without."], "caution": "Some of these results are doubtful; see the notes after them.", "values": {"largest_longitudinal_e_C_per_m2": 0.17, "largest_longitudinal_d_pC_per_N": 4.8, "largest_shear_d_pC_per_N": 9.3, "size_of_hydrostatic_d_pC_per_N": 0.6, "largest_longitudinal_g_mV_m_per_N": 60.0, "largest_thickness_coupling_k2_percent": 0.6, "largest_shear_thickness_coupling_k2_percent": 1.3, "largest_clamped_film_e31f_C_per_m2": 0.19, "largest_harvesting_figure_GPa": 0.5, "e_C_per_m2": {"e15": 0.1, "e24": 0.1, "e31": 0.12, "e32": 0.11, "e33": -0.17}, "d_pC_per_N": {"d15": 9.0, "d24": 9.3, "d31": 2.7, "d32": 2.6, "d33": -4.8}, "elastic_constants_GPa": {"C11": 58.9, "C12": 33.9, "C13": 28.3, "C22": 57.4, "C23": 27.7, "C33": 67.7, "C44": 10.8, "C55": 10.9, "C66": 12.3}}, "structure": {"cell": {"a": 4.588, "b": 7.908, "c": 7.498}, "sites": [["Mg", "2a", 0, 0.1665, 0], ["Cd", "2b", 0.5, 0.3332, 0.4986], ["Te", "2a", 0, 0.1639, 0.6283], ["Te", "2b", 0.5, 0.3293, 0.1211]], "relaxed_in": "r²SCAN+rVV10", "starting_structure": "a calculated one from the Alexandria database"}, "ground_state": {"method": "r²SCAN+rVV10", "program": "dft", "energy_above_hull_meV_per_atom": 4, "magnetic_order": "none"}, "notes_on_the_results": {"notes": ["The longitudinal e is largest in size along c, at −0.17 C/m². Of that, +0.57 comes from the electrons with the atoms held, and −0.74 from the atoms' shifts.", "A plate's most nearly longitudinal thickness vibration has a coupling k² of up to 0.6%, with the plate's normal along c. Along it, the static permittivity with the cell held is 8.8, and the stiffness against stretching is 68 GPa. A shear thickness vibration's k² is up to 1.3%, with the normal along (x, y, z) = (0.52, 0.00, 0.86). Its motion is along (x, y, z) = (0.91, 0.00, −0.42), with an e of 0.13 C/m² in size and a stiffness at zero field of 15.6 GPa. The static permittivity along that normal is 8.7.", "In a film that its substrate holds in the plane, the transverse coefficient e₃₁,f, which is the charge on its faces for a stretch in the plane, is up to 0.19 C/m² in size, with the film's normal along c. With that normal, e₃₁,f is +0.19 C/m² for a stretch along (x, y, z) = (1.00, 0.00, 0.00), against +0.18 for one across that. Of the +0.19, −0.51 comes from the electrons with the atoms held, and +0.70 from the atoms' shifts. The harvesting figure e₃₁,f²/ε is up to 0.5 GPa, with the normal along c, where the film's relative permittivity is 8.9.", "In size, the largest longitudinal d is 4.8 pC/N, along c. The largest voltage coefficient g of a plate with electrodes on its faces, which is d over the free crystal's permittivity, both along its normal, is 60.0 mV m/N, along c. The largest shear coefficient of any cut is 9.3 pC/N in size, with the field along b, and the shear in a plane that contains the field. The hydrostatic coefficient, which is the polarisation that an equal pressure on all sides gives, is 0.6 pC/N in size. For a field along the polar axis, in whichever sense gives the larger result, the least of the three principal strain coefficients is −2.7 pC/N.", "The electrons' and the atoms' parts largely cancel, so e and the figures that follow from it are rough."]}, "run_times": {"this_property": ["r²SCAN+rVV10 finite-difference Γ-point phonons with their ground state (8 atoms, 54 k-points): 47 s on 16 vCPUs (AMD EPYC).", "r²SCAN DFPT permittivity and Born charges with their ground state (8 atoms, 54 k-points, 128-point k-mesh for the density and further k-points of its own for the field's response): 57 s on 16 vCPUs (AMD EPYC).", "r²SCAN+rVV10 single point with Berry-phase polarisation, 7 runs (8 atoms, 96 k-points): 68 to 80 s each on 4 vCPUs (AMD EPYC), summing to 8.9 min.", "Together these used 63 vCPU-minutes."]}}